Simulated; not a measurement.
{"material": "amorphous SiO₂/largely crystalline HfO₂ with an oxide layer of 75% Ge and 25% Be", "family": "dipole layers between amorphous silica and largely crystalline hafnia", "design": {"dopant": "Ge", "codopant": "Be", "share": 25}, "added_cations_1e14_per_cm2": {"Be": 1.81, "Ge": 5.44}, "method": "Learned potentials made this structure. NEP89 quenched the two films, and PET-MAD relaxed them, and then, with every mass set to 25 u, melted the middle of the stack at 5000 K, held it at 3200 K for 4.5 ps, cooled it to 1400 K in 9 ps and then to 100 K, and relaxed it. r²SCAN at 500 eV (PAW, Γ point, dipole correction) then relaxed it for up to 12 steps, towards 0.12 eV/Å. Atoms tagged 0 stayed where the potentials put them, and those tagged 2 moved as one body. The undoped stacks' and crystalline oxides' values were calculated beforehand in the DFT code, with the same PAW files. A threshold shift is the vacuum step of a blank, which is the same stack with a layer of HfO₂, less this stack's.", "check_against_measurements": "This method missed its check: for six elements, differences between mean shifts were 0.32 V off, where 0.25 was allowed and predicting no change gives 0.44. That supports a large change's direction, and not its size. The other quantities are unchecked. No measured shift was compared for Be. No measured shift was compared for Ge.", "limits": "There is no silicon channel, gate metal or fixed charge, and the layer was put at the interface by hand. The potentials have no explicit long-range electrostatics. PET-MAD's energies favour large dipoles more than r²SCAN's do, so it probably exaggerates differences between layers. The slab's free faces can set its gap. The melt's height is fixed by an assumed volume for each oxide, which the added thickness mostly repeats.", "note": "This is one small glass. Its step scatters from glass to glass by 0.6 to 1.2 V, depending on the layer, so only the mean of many is a prediction. A state's shares are as the DFT code divides it among the atoms, and another division would give other shares.", "zero_of_the_shifts": "The blank only adds HfO₂ to HfO₂, which should shift nothing, yet its vacuum step lies 0.26 ± 0.05 V from that of the stack with no layer, for an unknown cause. So the zero of these shifts is unsure by about that much, and those from the blank were mostly more negative than the measured ones. This layer's mean shift is negative from the blank and positive from the stack with no layer, so the calculation doesn't show which way it moves a threshold.", "threshold_shift_of_all_cells_V": {"mean": -0.013, "standard_error": 0.083, "cells": 125, "mean_from_the_stack_with_no_layer": 0.26}, "r2SCAN": {"vacuum_step_hafnia_less_silica_eV": -0.763, "slab_gap_eV": 4.162, "highest_filled_state_shares": {"O": 0.95, "Si": 0.0, "Hf": 0.03, "Ge": 0.01, "Be": 0.0}, "lowest_empty_state_shares": {"O": 0.59, "Si": 0.11, "Hf": 0.07, "Ge": 0.22, "Be": 0.01}, "threshold_shift_V": -0.856, "largest_force_left_eV_per_angstrom": 0.114, "dopants": {"Be": {"effective_coordination_number": 3.29, "oxygen_bond_angstrom": 1.583, "share_of_its_oxygens_on_Si": 0.5, "share_of_its_oxygens_on_Hf": 0.33}, "Ge": {"effective_coordination_number": 4.17, "oxygen_bond_angstrom": 1.766, "share_of_its_oxygens_on_Si": 0.43, "share_of_its_oxygens_on_Hf": 0.39}}, "Si_O_Si_bridges": 41, "oxygens_on_one_Si": 14, "O_O_bonds": 0}, "structure_from_the_learned_potentials": {"cell_angstrom": [10.5, 10.5, 29.0], "elements": "O O O O O O Si Si O Si Si O Si Si O O O Si O O O O O Si O Si O O O O O O Si O O Si Si Si O Si O O O O Si O O O Si O O Si Si Si O Si O O O Si O Si O O O Si O O O Si O O O Hf O Hf O O Hf O O O O O Hf Hf O O O O O O Hf O Hf O O O O Hf O O O O O O Hf Hf Hf Hf O O Hf O O O Hf Hf O O O Hf O O O Hf Hf Hf O Hf O O O Hf Hf O O Hf O O O O O Hf Ge Ge O O Ge O O O Ge O Be Ge O Be O O O O O Ge O O", "tags": "0100101101011100000011111000011001011101100101010000111000100011111111112112211222121222121121121111222111121211222221222121222221211211121121111111111111111111111111", "positions_angstrom": [[6.141, 8.973, 7.469], [8.441, 5.244, 12.742], [9.391, 1.949, 9.229], [10.166, 5.298, 6.423], [0.865, 7.609, 9.948], [6.963, 2.756, 8.582], [8.336, 3.204, 9.386], [9.084, 9.337, 12.136], [1.742, 6.793, 5.651], [4.529, 8.504, 10.453], [8.683, 5.002, 7.029], [4.938, 0.948, 13.001], [8.198, 7.645, 16.163], [8.431, 10.496, 14.973], [5.403, 3.307, 6.624], [3.148, 7.397, 7.828], [1.824, 9.548, 8.152], [3.17, 6.574, 6.424], [3.683, 3.306, 8.602], [4.172, 9.455, 9.219], [5.168, 9.349, 11.633], [8.663, 4.902, 18.315], [8.582, 7.818, 11.744], [3.288, 3.991, 10.141], [5.472, 7.331, 9.992], [0.199, 6.823, 6.174], [8.494, 9.266, 6.745], [4.538, 7.1, 5.695], [6.724, 8.22, 5.174], [9.194, 2.815, 13.405], [2.606, 2.929, 11.176], [7.877, 6.436, 6.808], [0.592, 8.653, 8.739], [2.247, 5.315, 10.14], [10.077, 9.801, 9.223], [9.021, 0.412, 9.68], [1.946, 6.77, 10.771], [4.552, 9.906, 13.021], [7.638, 0.006, 8.984], [7.673, 6.472, 11.991], [3.108, 9.988, 16.091], [3.407, 5.007, 6.675], [8.854, 4.558, 8.603], [1.422, 6.967, 12.394], [5.357, 8.448, 6.112], [6.756, 7.127, 15.592], [4.016, 9.436, 6.454], [1.28, 2.074, 13.625], [8.147, 7.855, 5.963], [7.968, 3.675, 6.344], [6.979, 1.038, 6.636], [7.304, 10.127, 7.457], [10.354, 2.377, 14.433], [5.656, 5.74, 10.028], [1.393, 4.51, 12.918], [4.506, 4.257, 7.591], [0.11, 7.644, 7.576], [5.345, 5.358, 8.504], [3.702, 3.336, 13.489], [3.329, 9.028, 7.903], [9.567, 7.525, 5.196], [6.842, 2.643, 6.972], [8.143, 3.286, 10.986], [8.677, 0.121, 11.234], [0.881, 8.786, 14.546], [2.254, 3.183, 12.8], [4.643, 4.693, 10.788], [0.212, 9.434, 12.019], [7.157, 5.717, 10.625], [8.065, 3.648, 12.574], [8.468, 9.683, 13.581], [9.976, 0.797, 15.04], [10.406, 3.605, 23.824], [1.258, 10.265, 15.969], [0.095, 0.261, 20.229], [10.405, 10.295, 22.299], [5.155, 9.177, 22.011], [7.01, 5.231, 20.193], [5.399, 6.481, 19.716], [5.154, 6.455, 21.812], [5.156, 3.925, 22.002], [6.903, 3.606, 23.822], [1.771, 3.114, 18.303], [8.655, 9.18, 22.006], [5.11, 1.274, 19.615], [6.905, 5.044, 22.292], [10.407, 6.411, 23.764], [10.403, 1.162, 23.776], [6.997, 2.647, 19.684], [1.654, 9.175, 22.007], [3.555, 2.644, 19.966], [8.056, 7.495, 17.784], [1.654, 7.703, 23.396], [7.283, 0.843, 17.791], [3.709, 3.897, 18.258], [8.656, 3.93, 22.01], [4.18, 6.402, 14.412], [10.399, 5.195, 20.234], [8.842, 9.821, 18.764], [3.498, 9.074, 17.878], [5.162, 1.204, 21.815], [8.655, 6.458, 21.809], [3.402, 8.851, 23.826], [6.764, 0.004, 20.198], [3.211, 7.388, 16.887], [5.138, 7.925, 18.426], [8.663, 6.489, 19.66], [1.655, 2.456, 23.4], [6.859, 9.231, 18.522], [5.154, 7.704, 23.399], [0.492, 8.682, 16.872], [5.087, 10.304, 18.165], [10.407, 5.042, 22.293], [3.405, 6.409, 23.768], [1.659, 6.452, 21.81], [10.403, 8.853, 23.823], [3.405, 10.29, 22.298], [0.256, 9.269, 18.824], [6.904, 6.412, 23.767], [6.905, 8.854, 23.824], [8.656, 1.21, 21.815], [1.792, 1.542, 19.673], [1.657, 3.923, 22.006], [7.353, 3.373, 16.892], [3.406, 3.603, 23.823], [3.406, 5.041, 22.293], [8.654, 7.708, 23.394], [5.156, 2.458, 23.397], [3.407, 1.161, 23.767], [8.548, 1.193, 19.582], [1.651, 1.203, 21.818], [3.205, 7.74, 10.975], [10.278, 7.668, 19.862], [6.905, 10.296, 22.3], [10.472, 3.946, 17.672], [5.11, 2.262, 15.496], [3.418, 5.515, 19.844], [8.655, 2.457, 23.401], [3.329, 0.137, 20.049], [1.48, 0.312, 17.987], [6.909, 1.163, 23.775], [9.904, 2.421, 18.885], [5.011, 2.406, 17.907], [1.475, 6.395, 19.626], [3.053, 6.127, 15.762], [5.191, 2.476, 13.795], [9.457, 7.004, 15.466], [7.355, 1.145, 15.127], [7.093, 4.027, 18.532], [1.451, 6.328, 15.0], [0.954, 5.671, 17.871], [3.278, 4.573, 16.443], [5.626, 7.36, 14.305], [6.338, 6.89, 12.793], [1.33, 5.833, 13.544], [1.488, 8.731, 12.936], [6.571, 3.33, 13.124], [0.402, 7.52, 15.561], [2.915, 9.706, 12.963], [5.55, 4.981, 18.305], [0.013, 3.254, 15.769], [8.19, 9.32, 16.072], [5.216, 9.065, 14.237], [6.464, 1.893, 16.583], [2.122, 8.297, 19.191], [7.04, 7.771, 20.032]]}, "structure_after_r2SCAN": {"cell_angstrom": [10.5, 10.5, 29.0], "elements": "O O O O O O Si Si O Si Si O Si Si O O O Si O O O O O Si O Si O O O O O O Si O O Si Si Si O Si O O O O Si O O O Si O O Si Si Si O Si O O O Si O Si O O O Si O O O Si O O O Hf O Hf O O Hf O O O O O Hf Hf O O O O O O Hf O Hf O O O O Hf O O O O O O Hf Hf Hf Hf O O Hf O O O Hf Hf O O O Hf O O O Hf Hf Hf O Hf O O O Hf Hf O O Hf O O O O O Hf Ge Ge O O Ge O O O Ge O Be Ge O Be O O O O O Ge O O", "tags": "0100101101011100000011111000011001011101100101010000111000100011111111112112211222121222121121121111222111121211222221222121222221211211121121111111111111111111111111", "positions_angstrom": [[6.141, 8.973, 7.469], [8.61, 5.279, 12.668], [9.391, 1.949, 9.229], [10.166, 5.298, 6.423], [0.957, 7.631, 9.941], [6.963, 2.756, 8.582], [8.344, 3.204, 9.391], [9.23, 9.357, 12.125], [1.742, 6.793, 5.651], [4.631, 8.508, 10.419], [8.683, 5.002, 7.029], [5.191, 0.955, 12.981], [8.481, 7.716, 16.121], [8.666, 10.554, 14.968], [5.403, 3.307, 6.624], [3.148, 7.397, 7.828], [1.824, 9.548, 8.152], [3.17, 6.574, 6.424], [3.683, 3.306, 8.602], [4.172, 9.455, 9.219], [5.315, 9.359, 11.57], [9.045, 4.988, 18.278], [8.736, 7.847, 11.692], [3.355, 4.016, 10.153], [5.591, 7.366, 9.909], [0.199, 6.823, 6.174], [8.494, 9.266, 6.745], [4.538, 7.1, 5.695], [6.724, 8.22, 5.174], [9.395, 2.892, 13.399], [2.733, 2.957, 11.216], [7.877, 6.436, 6.808], [0.592, 8.653, 8.739], [2.297, 5.323, 10.155], [10.077, 9.801, 9.223], [9.024, 0.413, 9.682], [2.035, 6.792, 10.778], [4.74, 9.928, 12.971], [7.638, 0.006, 8.984], [7.822, 6.497, 11.925], [3.422, 10.13, 16.031], [3.407, 5.007, 6.675], [8.854, 4.558, 8.603], [1.54, 7.032, 12.404], [5.357, 8.448, 6.112], [7.049, 7.198, 15.524], [4.016, 9.436, 6.454], [1.464, 2.109, 13.626], [8.147, 7.855, 5.963], [7.968, 3.675, 6.344], [6.979, 1.038, 6.636], [7.304, 10.127, 7.457], [10.548, 2.438, 14.435], [5.73, 5.77, 10.009], [1.658, 4.58, 13.014], [4.506, 4.257, 7.591], [0.11, 7.644, 7.576], [5.345, 5.358, 8.504], [3.907, 3.297, 13.521], [3.329, 9.028, 7.903], [9.567, 7.525, 5.196], [6.842, 2.643, 6.972], [8.206, 3.292, 10.993], [8.736, 0.128, 11.244], [1.142, 8.93, 14.524], [2.457, 3.22, 12.845], [4.714, 4.738, 10.786], [0.354, 9.488, 11.98], [7.248, 5.74, 10.577], [8.224, 3.684, 12.579], [8.686, 9.69, 13.602], [10.186, 0.862, 15.033], [10.808, 3.724, 23.801], [1.585, 10.41, 15.945], [0.481, 0.38, 20.199], [10.806, 10.414, 22.275], [5.556, 9.296, 21.988], [7.408, 5.344, 20.166], [5.794, 6.605, 19.697], [5.556, 6.574, 21.789], [5.557, 4.044, 21.979], [7.304, 3.725, 23.798], [2.128, 3.236, 18.355], [9.056, 9.3, 21.982], [5.508, 1.381, 19.591], [7.306, 5.163, 22.269], [10.809, 6.53, 23.74], [10.804, 1.281, 23.752], [7.382, 2.759, 19.655], [2.055, 9.294, 21.984], [3.95, 2.745, 19.973], [8.391, 7.549, 17.741], [2.055, 7.822, 23.372], [7.655, 0.958, 17.764], [4.076, 4.014, 18.291], [9.057, 4.049, 21.986], [4.47, 6.355, 14.394], [10.79, 5.3, 20.202], [9.22, 9.921, 18.727], [3.871, 9.206, 17.827], [5.564, 1.323, 21.791], [9.056, 6.577, 21.786], [3.803, 8.97, 23.803], [7.148, 0.11, 20.164], [3.629, 7.552, 16.78], [5.488, 8.055, 18.432], [9.048, 6.592, 19.629], [2.056, 2.575, 23.377], [7.242, 9.347, 18.464], [5.556, 7.824, 23.375], [0.83, 8.804, 16.844], [5.464, 10.431, 18.097], [10.808, 5.161, 22.269], [3.807, 6.528, 23.744], [2.061, 6.572, 21.786], [10.804, 8.972, 23.799], [3.806, 10.409, 22.274], [0.63, 9.378, 18.804], [7.306, 6.531, 23.743], [7.307, 8.973, 23.801], [9.057, 1.329, 21.791], [2.195, 1.628, 19.666], [2.058, 4.042, 21.982], [7.646, 3.484, 16.833], [3.808, 3.722, 23.8], [3.807, 5.16, 22.27], [9.055, 7.827, 23.371], [5.558, 2.577, 23.373], [3.809, 1.28, 23.744], [8.927, 1.293, 19.558], [2.052, 1.322, 21.794], [3.341, 7.699, 10.959], [10.66, 7.779, 19.842], [7.306, 10.415, 22.276], [10.856, 4.054, 17.659], [5.35, 2.256, 15.524], [3.803, 5.632, 19.823], [9.057, 2.576, 23.378], [3.723, 0.233, 20.008], [1.845, 0.428, 17.956], [7.311, 1.282, 23.752], [10.223, 2.525, 18.802], [5.377, 2.526, 17.91], [1.858, 6.516, 19.605], [3.352, 6.215, 15.768], [5.407, 2.463, 13.825], [9.762, 7.146, 15.401], [7.598, 1.214, 15.101], [7.468, 4.13, 18.488], [1.758, 6.47, 15.013], [1.325, 5.804, 17.848], [3.572, 4.681, 16.492], [5.86, 7.379, 14.28], [6.507, 6.927, 12.736], [1.57, 5.925, 13.586], [1.656, 8.818, 12.893], [6.752, 3.383, 13.17], [0.704, 7.673, 15.56], [3.096, 9.779, 12.857], [5.924, 5.093, 18.298], [0.288, 3.309, 15.764], [8.409, 9.399, 16.092], [5.382, 9.062, 14.178], [6.759, 1.988, 16.582], [2.502, 8.403, 19.133], [7.435, 7.883, 19.992]]}, "run_times": ["melt and quench of 2 cells with the learned potential PET-MAD, 64 runs (166 atoms): 2,776 to 7,722 s each on 4 vCPUs (AMD EPYC, Intel Xeon).", "r²SCAN relaxation, 128 runs (166 atoms): 108 to 814 s each on 16 vCPUs (AMD EPYC, Intel Xeon).", "HSE06 single point, 4 runs (166 atoms): 473 to 689 s each on 16 vCPUs (AMD EPYC)."]}